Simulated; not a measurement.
{"formula": "Ta2VMn3", "space_group": "P6_3/mmc", "property": "relaxed structure and formation energy", "method": {"name": "r²SCAN", "program": "dft", "known_error": "On magnetic metals in our tests, it missed measured formation enthalpies by 0.08 eV per atom and volumes by 2% on average. Its competing phases and elements may have used any of our builds. Put on one zero, their energies agreed within 0.13 meV per atom in nine of ten, but about one magnetic run in fifty ended in another state."}, "notes": ["A learned potential took the relaxation's first steps, and DFT finished it. No distortion of lower symmetry was looked for, except any that an order of spins or orbitals brings, so the crystal may be unstable against one.", "The values with spin–orbit coupling rest on a further run, with no atom moved and the spins started along c. All the others leave it out.", "The hull is built from a list of measured and predicted phases of these elements, in the same method. Most of those were relaxed by a learned potential and then loosely by DFT, which in a few left the potential's cell as it was.", "In our tests the cohesive energies of 22 transition metals missed by 0.4 eV per atom on average, and a compound carries its elements' errors in proportion.", "The states at the Fermi level are averaged over about 0.1 eV.", "The formation energy is relative to bcc Ta, bcc V and antiferromagnetic δ-Mn (lower in r²SCAN than its usual form).", "Our list of phases has no other structure of this formula, so none was compared.", "r²SCAN can give a metal moments that are too large, or that the real one lacks, and can choose the wrong order."], "caution": "Some of these results are doubtful; see the notes after them.", "values": {"formation_energy_eV_per_atom": -0.141, "energy_above_hull_meV_per_atom": 21, "cohesive_energy_eV_per_atom": 5.19, "band_gap_eV": 0.0, "states_at_fermi_level_per_eV_per_atom": 0.85, "unenhanced_sommerfeld_coefficient_mJ_per_K2_per_mol_of_atoms": 2.0, "density_g_per_cm3": 11.23, "volume_Å3_per_atom": 14.23, "magnetic_order": "antiferromagnetic", "kind_of_order_is_decided_in_this_method": true, "net_moment_μB_per_formula_unit": 0.0, "formation_energy_with_spin_orbit_eV_per_atom": -0.145, "band_gap_with_spin_orbit_eV": 0.0, "states_at_fermi_level_with_spin_orbit_per_eV_per_atom": 0.87, "dimensions_of_bonding": 3, "is_polar": false, "nearest_neighbours_Å": {"Mn–Mn": 2.41, "V–Mn": 2.49, "Ta–Mn": 2.89}, "neighbours": {"Ta": "9 Mn at 2.89 Å, 3 V at 2.92 Å and 4 Ta (1 at 2.94 and 3 at 3.06 Å)", "V": "6 Mn at 2.49 Å and 6 Ta at 2.92 Å [icosahedron]", "Mn": "4 Mn (2 at 2.41 and 2 at 2.56 Å), 2 V at 2.49 Å and 6 Ta at 2.89 Å [icosahedron]"}, "shortest_distances_of_other_pairs_Å": {"V–V": 4.0}, "lowest_mixture_of_other_formulas": [{"formula": "TaMn", "space_group": "Pm-3m", "share_of_atoms": 0.667, "formation_energy_eV_per_atom": -0.131, "structure_is_by_analogy": true}, {"formula": "VMn", "space_group": "Pm-3m", "share_of_atoms": 0.333, "formation_energy_eV_per_atom": -0.224, "structure_is_from": "the Materials Project"}], "energy_above_that_mixture_meV_per_atom": 21}, "structure": {"cell": {"a": 4.966, "c": 7.996}, "sites": [["Ta", "4f", "1/3", "2/3", 0.0664], ["V", "2a", 0, 0, 0], ["Mn", "6h", 0.8282, 0.6564, 0.25]], "relaxed_in": "r²SCAN", "before_relaxation": {"source": "a calculated one from the Open Quantum Materials Database", "space_group": "P6_3/mmc", "cell": {"a": 4.921, "c": 7.78}, "sites": [["Ta", "4f", "1/3", "2/3", 0.0602], ["V", "2a", 0, 0, 0], ["Mn", "6h", 0.8287, 0.6574, 0.25]]}}, "notes_on_the_results": {"notes": ["In its magnetic order, a distortion strains the crystal by up to 1.1% and shifts atoms by up to 0.04 Å, which is averaged out in the structure that is given."]}, "run_times": {"relaxation_and_ground_state": ["The learned potential PET-OMat, first guess at the structure, which DFT may not use (12 atoms): 9 s on 4 vCPUs (Intel Xeon).", "r²SCAN single point, 3 runs (12 atoms, spin-polarised): from 33 s (75 k-points) to 97 s (320 k-points, light settings) on 4 vCPUs (Intel Xeon), summing to 3.4 min.", "r²SCAN relaxation, 5 runs (spin-polarised): from 17 s (12 atoms, 320 k-points, 6 steps) to 55 s (24 atoms, 128 k-points, 8 steps) on 16 vCPUs, summing to 3.0 min.", "r²SCAN single point, 8 runs (12 atoms, 320 k-points, light settings): from 12 s to 43 s (spin-polarised) on 4 vCPUs (Intel Xeon), summing to 3.7 min.", "r²SCAN single point, 26 runs (spin-polarised): from 7 s to 1.8 min (both of those: 12 atoms, 320 k-points, light settings) on 16 vCPUs, summing to 17 min.", "r²SCAN single point with band energies (24 atoms, 240 k-points, bands at 137 k-points, spin-polarised): 2.8 min on 16 vCPUs (Intel Xeon).", "r²SCAN single point with density of states (24 atoms, 54 k-points, 432-point k-mesh for the density of states, spin-polarised): 30 s on 16 vCPUs (Intel Xeon).", "r²SCAN+SOC single point with density of states (24 atoms, 54 k-points, 432-point k-mesh for the density of states): 2.7 min on 16 vCPUs (Intel Xeon).", "Together these used 7.3 vCPU-hours."]}}